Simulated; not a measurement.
{"formula": "LiAlS3O6Cl4", "space_group": "Pnma", "property": "Bader charges", "method": {"name": "r²SCAN+rVV10, with Bader's analysis of the density", "program": "our DFT code", "known_error": "In our tests on over 100 crystals, our DFT code's and VASP's mean charges of an element differed by 0.01 e in the median, and by about 0.3 e at most, in perchlorates, where our DFT code's match a calculation with all the electrons."}, "notes": ["A Bader charge is not an oxidation state: in a salt it's usually smaller, and in an alloy it also counts how the atoms share the space.", "Our own script averages the atoms' charges, and gives any maximum of the density on a bond between two like atoms of a non-metal or metalloid to those atoms.", "The remaining notes are on the crystal's structure and ground state.", "The gap in r²SCAN+rVV10 is typically 20 to 30% too narrow, by our tests."], "structure": {"cell": {"a": 9.382, "b": 9.806, "c": 12.847}, "sites": [["Li", "4c", 0.1221, 0.25, 0.2443], ["Al", "4c", 0.2302, 0.25, 0.6329], ["S", "4c", 0.3701, 0.25, 0.0605], ["S", "8d", 0.13, 0.5396, 0.8659], ["Cl", "4c", 0.2723, 0.25, 0.7968], ["Cl", "4c", 0.4284, 0.25, 0.5471], ["Cl", "8d", 0.1118, 0.072, 0.5917], ["O", "4c", 0.2282, 0.25, 0.104], ["O", "4c", 0.4863, 0.25, 0.1336], ["O", "8d", 0.0074, 0.0794, 0.1747], ["O", "8d", 0.2475, 0.1056, 0.3206]], "relaxed_in": "r²SCAN+rVV10", "starting_structure": "a measured one from the Crystallography Open Database"}, "values": {"mean_charges_e": {"Li": 0.93, "Al": 2.46, "S": 2.49, "Cl": -0.8, "O": -1.28}, "mean_basin_volumes_Å3": {"Li": 3.1, "Al": 4.5, "S": 15.1, "Cl": 33.8, "O": 17.8}}, "ground_state": {"method": "r²SCAN+rVV10", "program": "our DFT code", "energy_above_hull_meV_per_atom": 90, "magnetic_order": "none"}, "notes_on_the_results": {"notes": ["The remaining notes are on the crystal's structure and ground state.", "Its volume ends 8% smaller than in the measured structure from which it began. The calculation leaves out thermal and zero-point expansion."]}, "run_times": {"this_property": ["Our DFT code, r²SCAN+rVV10 single point with Bader charges (60 atoms, 36 k-points): 39 s on 16 vCPUs (AMD EPYC)."]}}